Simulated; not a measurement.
{"material": "Be on CdTe(110)", "family": "semiconductors under one contact", "design": {"semiconductor": "CdTe", "face": "(110)", "contact": "Be"}, "name": "Be on CdTe(110)", "semiconductor": "CdTe", "semiconductor_face": "(110)", "contact": "Be", "contact_structure": "hcp", "contact_space_group": "P6_3/mmc", "spin": "none, so any magnetic order is left out", "terminating_element": null, "segregated_element": null, "method": "Periodic cells of alternating semiconductor and contact, each with two interfaces and its own orientation of the contact, which takes the strain. The learned potential PET-MAD chose each cell's endings and arrangement. Our DFT code then relaxed all but the semiconductor's middle in r²SCAN (PAW, 480 eV). A barrier joins r²SCAN's Fermi level to the bulk's HSE06 band edges through the electrostatic potential in that middle, with spin–orbit coupling in the valence edge. It and the interface energy are means of the cell's two interfaces. The interface energy is against the bulk semiconductor and the strained contact, whose strain energy is the learned potential's, at the chemical potentials given, which are in the middle of any range that is left free, and against the pure element for any added atoms. That with no reservoir has each cell at the potentials that favour it least, of those that the two crystals allow. A relaxation has settled once its forces are under 0.12 eV/Å and the next step promises under 0.03 eV, or once they are under 0.35 eV/Å and two steps have gained under 0.03 eV.", "check_against_measurements": {"summary": "The calculated electron barriers were compared with 84 published values, for cleanly laid metals and a few silicides on 16 semiconductors, and their difference between two semiconductors under one contact was 0.42 eV off (root mean square), or 0.38 eV without two partly finished cases. Diamond, SiC, GaN and ZnO were then set aside, as their barriers had been 0.6 to 1.2 eV off in separate checks of changing the contact, and on the other eleven it was 0.30 eV off, against 0.58 eV for predicting none, with barriers that were 0.16 eV too low on average, and nearly 0.4 eV on ZnS, ZnTe and CdTe. The difference between two contacts on one III–V crystal was worse than predicting none, and so was that between two nitrides or other such compounds on Si or Ge. On Ge, counting a later comparison, six of the seven contacts that were calculated under 0.35 eV measure 0.49 to 0.60. The ordered alloys, InAs, GaSb, AlSb, AlP, BP, BAs, BeTe, CdSe, the polar faces of CdS, compound contacts on any of these but Si and Ge, hole barriers, interface energies and the effect of changing the face are unchecked.", "properties": {"electron barrier": {"bar": "missed, with an error in a change of 0.42 eV, against a bar of 0.40 and 1.50 for predicting no change, once two partly finished cases are counted", "least_change_taken_as_resolved": "0.45 eV"}}, "failed": {"a barrier's change between two contacts on one III–V crystal": "an error in a change of 0.22 eV, against a bar of 0.40 and 0.17 for predicting no change", "a barrier's change between two nitrides or other such compounds on Si or Ge": "an error in a change of 0.36 eV, against a bar of 0.40 and 0.26 for predicting no change"}}, "notes": ["every interface is clean and at 0 K; the search lets the outer 3 to 4 Å of each crystal mix, which for a reactive metal can take up most or all of the contact, as that may be only 11 Å thick", "the search is short and can miss the lowest arrangement, and the barriers have no image lowering or band bending", "the k-mesh is shifted to leave out the zone's centre, so states at a band's very edge aren't sampled; a negative barrier means that the Fermi level lies in the band, and its size is rough", "VASP supplied the band edges' small steps from the k-mesh to the true extrema, and the spin–orbit shift"], "caution": "Some of these results are doubtful; see the notes after them.", "electron_barrier_eV": 0.04, "hole_barrier_eV": 1.2, "hse06_band_gap_eV": 1.24, "interface_energy_J_per_m2": 1.77, "interface_energy_with_no_reservoir_J_per_m2": 1.83, "values_are": "means over the cells", "cells_without_a_result": 0, "barrier_standard_error_eV": 0.08, "barrier_standard_error_is": "from the 0.14 eV by which such a contact's cells usually scatter", "chemical_potentials_against_the_elements_eV": {"Cd": -0.57, "Te": -0.57, "Be": 0.0}, "cells": [{"contact_face": "(0001)", "contact_strains_percent": [2.4, 0.4], "area_angstrom2": 91.3, "formula": "Be160Cd33Te33", "electron_barrier_eV": 0.13, "hole_barrier_eV": 1.11, "interface_energy_J_per_m2": 1.79, "k_mesh": [4, 2, 1], "largest_force_eV_per_angstrom": 0.07, "relaxation_settled": true, "thickest_mixed_layer_angstrom": 0.0, "contact_atoms": 160, "contact_atoms_over_3.6_angstrom_from_the_semiconductors": 124, "structure_from_the_learned_potential": {"lattice_angstrom": [[4.639, 6.561, 0.0], [-9.278, 6.561, 0.0], [-0.296, -1.64, 40.49]], "species": ["Be", "Be", "Be", "Be", "Be", "Be", "Be", "Be", "Be", "Be", "Be", "Be", "Be", "Be", "Be", "Be", "Be", "Be", "Be", "Be", "Be", "Be", "Be", "Be", "Be", "Be", "Be", "Be", "Be", "Be", "Be", "Be", "Be", "Be", "Be", "Be", "Be", "Be", "Be", "Be", "Cd", "Cd", "Cd", "Te", "Te", "Te", "Te", "Te", "Te", "Cd", "Cd", "Cd", "Te", "Te", "Te", "Cd", "Cd", "Cd", "Te", "Te", "Te", "Cd", "Cd", "Cd", "Te", "Te", "Te", "Cd", "Cd", "Cd", "Te", "Te", "Te", "Cd", "Cd", "Cd", "Te", "Te", "Te", "Cd", "Cd", "Cd", "Te", "Te", "Te", "Cd", "Cd", "Cd", "Te", "Te", "Te", "Cd", "Cd", "Cd", "Cd", "Cd", "Cd", "Te", "Te", "Te", "Te", "Te", "Te", "Cd", "Cd", "Cd", "Be", "Be", "Be", "Be", "Be", "Be", "Be", "Be", "Be", "Be", "Be", "Be", "Be", "Be", "Be", "Be", "Be", "Be", "Be", "Be", "Be", "Be", "Be", "Be", "Be", "Be", "Be", "Be", "Be", "Be", "Be", "Be", "Be", "Be", "Be", "Be", "Be", "Be", "Be", "Be", "Be", "Be", "Be", "Be", "Be", "Be", "Be", "Be", "Be", "Be", "Be", "Be", "Be", "Be", "Be", "Be", "Be", "Be", "Be", "Be", "Be", "Be", "Be", "Be", "Be", "Be", "Be", "Be", "Be", "Be", "Be", "Be", "Be", "Be", "Be", "Be", "Be", "Be", "Be", "Be", "Be", "Be", "Be", "Be", "Be", "Be", "Be", "Be", "Be", "Be", "Be", "Be", "Be", "Be", "Be", "Be", "Be", "Be", "Be", "Be", "Be", "Be", "Be", "Be", "Be", "Be", "Be", "Be", "Be", "Be", "Be", "Be", "Be", "Be", "Be", "Be", "Be", "Be", "Be", "Be"], "cartesian_positions_angstrom": [[2.096, 3.407, -15.806], [-5.338, 8.657, -15.808], [-1.403, 8.334, -15.794], [-3.24, 9.642, -15.799], [-7.43, 7.688, -15.788], [-3.481, 7.362, -15.786], [-1.843, 3.735, -15.78], [0.0, 2.417, -15.782], [2.54, 8.008, -15.775], [0.696, 9.305, -15.769], [2.32, 5.709, -15.758], [-3.012, 11.948, -15.764], [-1.613, 6.048, -15.756], [-5.791, 4.068, -15.757], [-5.563, 6.38, -15.752], [0.458, 7.023, -15.735], [4.399, 6.695, -15.736], [-3.696, 5.067, -15.735], [-5.099, 10.959, -15.727], [0.248, 4.732, -15.704], [-2.484, 10.715, -14.053], [-6.634, 8.743, -14.02], [-1.312, 2.493, -14.018], [-3.175, 3.821, -14.014], [2.842, 4.489, -14.002], [-6.89, 6.493, -13.992], [-4.557, 9.691, -13.991], [-0.649, 9.382, -13.986], [-2.936, 6.178, -13.978], [-4.799, 7.48, -13.979], [-2.711, 8.434, -13.977], [0.802, 3.451, -13.97], [-0.883, 7.166, -13.959], [3.07, 6.823, -13.957], [0.551, 1.235, -13.955], [1.241, 8.129, -13.935], [-1.143, 4.844, -13.873], [-5.049, 5.196, -13.849], [1.019, 5.853, -13.819], [-4.32, 12.08, -13.812], [-2.336, 3.036, -11.72], [-2.277, 9.608, -11.688], [-6.965, 9.641, -11.684], [0.056, 4.952, -11.566], [-4.63, 11.382, -11.43], [-4.607, 4.83, -11.419], [-6.97, 8.223, -9.276], [-2.286, 1.672, -9.277], [-2.338, 8.206, -9.264], [0.01, 0.035, -9.206], [-4.658, 6.613, -9.204], [0.006, 6.664, -9.227], [-4.635, 4.912, -6.948], [-4.634, 11.469, -6.946], [0.013, 4.936, -6.984], [-2.31, 9.85, -6.932], [-6.957, 9.855, -6.932], [-2.302, 3.306, -6.928], [-2.32, 8.201, -4.639], [-6.959, 8.201, -4.639], [-2.32, 1.64, -4.639], [-4.639, 6.561, -4.639], [-9.278, 6.561, -4.639], [0.0, 6.561, -4.639], [-4.639, 4.92, -2.32], [-4.639, 11.481, -2.32], [0.0, 4.92, -2.32], [-2.32, 9.841, -2.32], [-6.959, 9.841, -2.32], [-2.32, 3.28, -2.32], [-2.32, 8.201, 0.0], [-6.959, 8.201, 0.0], [-2.32, 1.64, 0.0], [-4.639, 6.561, 0.0], [-9.278, 6.561, 0.0], [0.0, 6.561, 0.0], [-4.639, 4.92, 2.32], [-4.639, 11.481, 2.32], [0.0, 4.92, 2.32], [-2.32, 9.841, 2.32], [-6.959, 9.841, 2.32], [-2.32, 3.28, 2.32], [-2.32, 8.201, 4.639], [-6.959, 8.201, 4.639], [-2.32, 1.64, 4.639], [-4.639, 6.561, 4.639], [-9.278, 6.561, 4.639], [0.0, 6.561, 4.639], [-4.633, 4.919, 6.971], [-4.639, 11.478, 6.954], [0.006, 4.903, 6.938], [-2.315, 9.859, 6.938], [-6.947, 9.847, 6.939], [-2.317, 3.287, 6.941], [-4.651, 6.632, 9.224], [-0.028, 0.063, 9.214], [0.028, 6.586, 9.206], [-6.974, 8.197, 9.26], [-2.293, 8.191, 9.262], [-2.333, 1.674, 9.291], [-4.603, 11.386, 11.421], [0.057, 4.802, 11.422], [-4.659, 4.937, 11.572], [-6.892, 9.582, 11.693], [-2.322, 3.117, 11.697], [-2.406, 9.514, 11.716], [0.19, 5.42, 13.833], [-5.164, 11.658, 13.844], [-3.726, 5.729, 13.852], [-5.864, 4.717, 13.863], [-5.644, 7.071, 13.972], [-3.542, 8.029, 13.974], [-3.951, 3.372, 13.977], [-7.678, 6.076, 13.979], [-7.496, 8.334, 13.984], [-0.293, 0.828, 13.985], [-1.679, 6.721, 13.986], [0.409, 7.709, 13.991], [-5.413, 9.284, 14.001], [-0.062, 3.041, 14.003], [2.276, 6.401, 14.007], [-2.142, 2.089, 14.02], [-3.271, 10.279, 14.016], [-1.446, 8.952, 14.027], [-1.902, 4.388, 14.046], [2.048, 4.06, 14.063], [-5.092, 5.82, 15.726], [-4.628, 10.403, 15.738], [-4.384, 12.709, 15.744], [0.704, 4.166, 15.756], [-0.684, 10.071, 15.753], [-3.242, 4.498, 15.761], [0.947, 6.471, 15.767], [-2.532, 11.398, 15.764], [-1.148, 5.49, 15.768], [2.802, 5.164, 15.779], [-3.002, 6.803, 15.777], [-4.853, 8.111, 15.805], [-0.91, 7.774, 15.81], [-1.385, 3.179, 15.813], [3.038, 7.456, 15.814], [-6.938, 7.14, 15.809], [1.18, 8.753, 15.814], [0.484, 1.87, 15.818], [-2.766, 9.074, 15.815], [-6.715, 9.406, 15.822], [-1.447, 8.991, 17.586], [-3.769, 5.713, 17.552], [-5.855, 4.731, 17.548], [-3.302, 10.307, 17.574], [-3.532, 8.011, 17.587], [-5.619, 7.024, 17.574], [-7.711, 6.042, 17.574], [-5.154, 11.619, 17.547], [-5.387, 9.324, 17.582], [-7.475, 8.338, 17.595], [-0.286, 0.788, 17.587], [2.263, 6.37, 17.587], [2.033, 4.075, 17.585], [-0.055, 3.09, 17.581], [-2.143, 2.102, 17.596], [0.409, 7.678, 17.591], [0.176, 5.385, 17.55], [-1.915, 4.403, 17.579], [-4.0, 3.417, 17.569], [-1.68, 6.698, 17.583], [-2.771, 9.09, 19.366], [-5.091, 5.809, 19.347], [-2.536, 11.387, 19.355], [-4.625, 10.405, 19.356], [-4.859, 8.107, 19.365], [-6.948, 7.122, 19.362], [-4.396, 12.696, 19.356], [2.8, 5.154, 19.361], [-6.714, 9.418, 19.37], [0.476, 1.874, 19.371], [3.025, 7.451, 19.371], [0.938, 6.462, 19.36], [0.709, 4.172, 19.361], [-1.379, 3.185, 19.371], [1.172, 8.763, 19.369], [-0.917, 7.779, 19.37], [-1.144, 5.481, 19.359], [-3.234, 4.499, 19.356], [-0.684, 10.075, 19.357], [-3.005, 6.792, 19.355], [-1.449, 8.996, 21.152], [-3.768, 5.712, 21.134], [-5.856, 4.726, 21.141], [-3.31, 10.305, 21.144], [-3.536, 8.008, 21.142], [-5.626, 7.022, 21.137], [-7.713, 6.04, 21.136], [-5.162, 11.613, 21.145], [-5.393, 9.324, 21.154], [-7.481, 8.336, 21.146], [-0.291, 0.789, 21.146], [2.261, 6.367, 21.143], [2.026, 4.072, 21.15], [-0.058, 3.09, 21.161], [-2.146, 2.106, 21.154], [0.407, 7.679, 21.147], [0.175, 5.382, 21.149], [-1.915, 4.399, 21.149], [-4.003, 3.417, 21.15], [-1.682, 6.694, 21.142], [-2.772, 9.093, 22.923], [-5.092, 5.806, 22.915], [-2.54, 11.387, 22.921], [-4.631, 10.402, 22.957], [-4.866, 8.108, 22.929], [-6.954, 7.116, 22.911], [-4.4, 12.692, 22.922], [2.792, 5.152, 22.928], [-6.717, 9.42, 22.932], [0.467, 1.873, 22.939], [3.019, 7.441, 22.923], [0.936, 6.463, 22.928], [0.705, 4.168, 22.957], [-1.378, 3.186, 22.953], [1.168, 8.761, 22.934], [-0.919, 7.778, 22.928], [-1.148, 5.481, 22.931], [-3.234, 4.497, 22.93], [-0.683, 10.076, 22.956], [-3.006, 6.793, 22.914]]}, "structure_relaxed_in_r2scan": {"lattice_angstrom": [[4.639, 6.561, 0.0], [-9.278, 6.561, 0.0], [-0.285, -1.621, 40.455]], "species": ["Be", "Be", "Be", "Be", "Be", "Be", "Be", "Be", "Be", "Be", "Be", "Be", "Be", "Be", "Be", "Be", "Be", "Be", "Be", "Be", "Be", "Be", "Be", "Be", "Be", "Be", "Be", "Be", "Be", "Be", "Be", "Be", "Be", "Be", "Be", "Be", "Be", "Be", "Be", "Be", "Cd", "Cd", "Cd", "Te", "Te", "Te", "Te", "Te", "Te", "Cd", "Cd", "Cd", "Te", "Te", "Te", "Cd", "Cd", "Cd", "Te", "Te", "Te", "Cd", "Cd", "Cd", "Te", "Te", "Te", "Cd", "Cd", "Cd", "Te", "Te", "Te", "Cd", "Cd", "Cd", "Te", "Te", "Te", "Cd", "Cd", "Cd", "Te", "Te", "Te", "Cd", "Cd", "Cd", "Te", "Te", "Te", "Cd", "Cd", "Cd", "Cd", "Cd", "Cd", "Te", "Te", "Te", "Te", "Te", "Te", "Cd", "Cd", "Cd", "Be", "Be", "Be", "Be", "Be", "Be", "Be", "Be", "Be", "Be", "Be", "Be", "Be", "Be", "Be", "Be", "Be", "Be", "Be", "Be", "Be", "Be", "Be", "Be", "Be", "Be", "Be", "Be", "Be", "Be", "Be", "Be", "Be", "Be", "Be", "Be", "Be", "Be", "Be", "Be", "Be", "Be", "Be", "Be", "Be", "Be", "Be", "Be", "Be", "Be", "Be", "Be", "Be", "Be", "Be", "Be", "Be", "Be", "Be", "Be", "Be", "Be", "Be", "Be", "Be", "Be", "Be", "Be", "Be", "Be", "Be", "Be", "Be", "Be", "Be", "Be", "Be", "Be", "Be", "Be", "Be", "Be", "Be", "Be", "Be", "Be", "Be", "Be", "Be", "Be", "Be", "Be", "Be", "Be", "Be", "Be", "Be", "Be", "Be", "Be", "Be", "Be", "Be", "Be", "Be", "Be", "Be", "Be", "Be", "Be", "Be", "Be", "Be", "Be", "Be", "Be", "Be", "Be", "Be", "Be"], "cartesian_positions_angstrom": [[2.094, 3.399, -15.789], [-5.34, 8.646, -15.787], [-1.404, 8.331, -15.776], [-3.24, 9.63, -15.785], [-7.434, 7.681, -15.766], [-3.486, 7.361, -15.773], [-1.845, 3.729, -15.753], [0.001, 2.405, -15.764], [2.538, 8.006, -15.757], [0.696, 9.296, -15.758], [2.315, 5.696, -15.723], [-3.011, 11.94, -15.748], [-1.614, 6.043, -15.734], [-5.787, 4.053, -15.74], [-5.563, 6.375, -15.743], [0.449, 7.022, -15.708], [4.395, 6.696, -15.716], [-3.698, 5.062, -15.711], [-5.097, 10.941, -15.709], [0.241, 4.717, -15.698], [-2.477, 10.722, -14.06], [-6.627, 8.724, -14.018], [-1.31, 2.476, -14.008], [-3.193, 3.814, -13.999], [2.858, 4.477, -13.992], [-6.886, 6.478, -13.998], [-4.546, 9.674, -13.988], [-0.648, 9.373, -13.984], [-2.945, 6.186, -13.979], [-4.803, 7.464, -13.976], [-2.718, 8.419, -13.971], [0.81, 3.43, -13.975], [-0.888, 7.163, -13.939], [3.084, 6.82, -13.948], [0.547, 1.222, -13.951], [1.231, 8.124, -13.937], [-1.152, 4.837, -13.882], [-5.066, 5.181, -13.84], [1.027, 5.85, -13.834], [-4.31, 12.071, -13.834], [-2.34, 2.979, -11.757], [-2.293, 9.605, -11.746], [-6.978, 9.625, -11.738], [0.055, 4.987, -11.591], [-4.654, 11.387, -11.416], [-4.582, 4.779, -11.371], [-6.963, 8.23, -9.294], [-2.267, 1.68, -9.272], [-2.337, 8.233, -9.279], [0.023, 0.03, -9.219], [-4.643, 6.618, -9.244], [0.007, 6.699, -9.253], [-4.637, 4.934, -6.942], [-4.634, 11.475, -6.93], [0.015, 4.954, -6.991], [-2.308, 9.858, -6.952], [-6.959, 9.854, -6.96], [-2.308, 3.324, -6.945], [-2.32, 8.201, -4.639], [-6.959, 8.201, -4.639], [-2.32, 1.64, -4.639], [-4.639, 6.561, -4.639], [-9.278, 6.561, -4.639], [0.0, 6.561, -4.639], [-4.639, 4.92, -2.32], [-4.639, 11.481, -2.32], [0.0, 4.92, -2.32], [-2.32, 9.841, -2.32], [-6.959, 9.841, -2.32], [-2.32, 3.28, -2.32], [-2.32, 8.201, 0.0], [-6.959, 8.201, 0.0], [-2.32, 1.64, 0.0], [-4.639, 6.561, 0.0], [-9.278, 6.561, 0.0], [0.0, 6.561, 0.0], [-4.639, 4.92, 2.32], [-4.639, 11.481, 2.32], [0.0, 4.92, 2.32], [-2.32, 9.841, 2.32], [-6.959, 9.841, 2.32], [-2.32, 3.28, 2.32], [-2.32, 8.201, 4.639], [-6.959, 8.201, 4.639], [-2.32, 1.64, 4.639], [-4.639, 6.561, 4.639], [-9.278, 6.561, 4.639], [0.0, 6.561, 4.639], [-4.634, 4.918, 6.978], [-4.644, 11.481, 6.95], [0.004, 4.9, 6.925], [-2.324, 9.856, 6.966], [-6.951, 9.841, 6.966], [-2.316, 3.274, 6.975], [-4.657, 6.627, 9.257], [-0.022, 0.027, 9.265], [0.031, 6.554, 9.232], [-6.982, 8.188, 9.28], [-2.291, 8.167, 9.271], [-2.331, 1.65, 9.309], [-4.597, 11.288, 11.403], [0.031, 4.764, 11.41], [-4.677, 4.882, 11.594], [-6.925, 9.533, 11.765], [-2.32, 3.063, 11.758], [-2.411, 9.424, 11.77], [0.192, 5.418, 13.853], [-5.186, 11.662, 13.855], [-3.729, 5.72, 13.878], [-5.88, 4.726, 13.892], [-5.649, 7.078, 13.98], [-3.555, 8.026, 13.977], [-3.95, 3.37, 13.978], [-7.693, 6.084, 13.985], [-7.513, 8.325, 13.993], [-0.304, 0.827, 14.0], [-1.668, 6.724, 13.983], [0.407, 7.7, 14.002], [-5.421, 9.279, 14.007], [-0.068, 3.038, 14.008], [2.277, 6.396, 14.021], [-2.14, 2.076, 14.038], [-3.29, 10.302, 14.007], [-1.442, 8.936, 14.039], [-1.907, 4.392, 14.06], [2.041, 4.091, 14.083], [-5.099, 5.822, 15.721], [-4.633, 10.403, 15.727], [-4.385, 12.718, 15.738], [0.703, 4.166, 15.749], [-0.686, 10.081, 15.735], [-3.243, 4.502, 15.755], [0.952, 6.482, 15.759], [-2.538, 11.404, 15.753], [-1.15, 5.487, 15.752], [2.8, 5.167, 15.785], [-3.006, 6.815, 15.755], [-4.858, 8.116, 15.804], [-0.907, 7.777, 15.806], [-1.388, 3.185, 15.806], [3.042, 7.46, 15.811], [-6.94, 7.152, 15.796], [1.174, 8.754, 15.813], [0.484, 1.874, 15.815], [-2.779, 9.076, 15.808], [-6.718, 9.412, 15.821], [-1.447, 8.991, 17.565], [-3.769, 5.719, 17.53], [-5.859, 4.734, 17.529], [-3.303, 10.314, 17.549], [-3.534, 8.017, 17.566], [-5.623, 7.032, 17.558], [-7.707, 6.049, 17.554], [-5.158, 11.625, 17.533], [-5.388, 9.326, 17.565], [-7.478, 8.34, 17.575], [-0.285, 0.798, 17.578], [2.269, 6.375, 17.575], [2.035, 4.085, 17.572], [-0.058, 3.091, 17.563], [-2.144, 2.103, 17.58], [0.41, 7.687, 17.577], [0.176, 5.394, 17.536], [-1.917, 4.405, 17.562], [-4.0, 3.42, 17.55], [-1.676, 6.705, 17.557], [-2.77, 9.098, 19.352], [-5.091, 5.816, 19.326], [-2.537, 11.394, 19.333], [-4.623, 10.407, 19.342], [-4.858, 8.115, 19.355], [-6.946, 7.132, 19.35], [-4.394, 12.708, 19.339], [2.796, 5.16, 19.353], [-6.714, 9.426, 19.362], [0.478, 1.881, 19.364], [3.029, 7.458, 19.363], [0.943, 6.476, 19.348], [0.712, 4.176, 19.349], [-1.38, 3.194, 19.362], [1.173, 8.77, 19.364], [-0.914, 7.785, 19.358], [-1.148, 5.484, 19.34], [-3.232, 4.506, 19.341], [-0.681, 10.08, 19.341], [-3.002, 6.804, 19.335], [-1.448, 8.994, 21.138], [-3.77, 5.719, 21.121], [-5.856, 4.737, 21.127], [-3.3, 10.311, 21.134], [-3.533, 8.016, 21.13], [-5.622, 7.029, 21.129], [-7.71, 6.047, 21.128], [-5.161, 11.625, 21.137], [-5.392, 9.323, 21.148], [-7.476, 8.342, 21.135], [-0.286, 0.796, 21.142], [2.265, 6.375, 21.139], [2.032, 4.077, 21.153], [-0.056, 3.093, 21.152], [-2.143, 2.108, 21.147], [0.41, 7.688, 21.14], [0.173, 5.392, 21.142], [-1.913, 4.406, 21.144], [-3.995, 3.425, 21.144], [-1.677, 6.703, 21.129], [-2.766, 9.103, 22.916], [-5.086, 5.816, 22.902], [-2.534, 11.397, 22.91], [-4.623, 10.415, 22.95], [-4.857, 8.111, 22.927], [-6.948, 7.126, 22.908], [-4.395, 12.702, 22.916], [2.8, 5.164, 22.932], [-6.716, 9.429, 22.936], [0.477, 1.877, 22.936], [3.026, 7.451, 22.922], [0.94, 6.475, 22.923], [0.71, 4.182, 22.954], [-1.381, 3.197, 22.95], [1.173, 8.769, 22.938], [-0.914, 7.784, 22.923], [-1.144, 5.49, 22.924], [-3.229, 4.512, 22.924], [-0.681, 10.085, 22.947], [-3.001, 6.803, 22.905]]}}, {"contact_face": "(10-11)", "contact_strains_percent": [0.4, -1.2], "area_angstrom2": 91.3, "formula": "Be160Cd34Te37", "electron_barrier_eV": -0.02, "hole_barrier_eV": 1.27, "interface_energy_J_per_m2": 1.7, "rough_electron_barriers_at_the_semiconductors_upper_and_lower_faces_from_the_field_in_its_middle_eV": [-0.18, 0.14], "k_mesh": [4, 2, 1], "largest_force_eV_per_angstrom": 0.07, "relaxation_settled": true, "thickest_mixed_layer_angstrom": 0.0, "contact_atoms": 160, "contact_atoms_over_3.6_angstrom_from_the_semiconductors": 120, "structure_from_the_learned_potential": {"lattice_angstrom": [[4.639, 6.561, 0.0], [-9.278, 6.561, 0.0], [-3.026, 3.978, 42.064]], "species": ["Be", "Be", "Be", "Be", "Be", "Be", "Be", "Be", "Be", "Be", "Be", "Be", "Be", "Be", "Be", "Be", "Be", "Be", "Be", "Be", "Be", "Be", "Be", "Be", "Be", "Be", "Be", "Be", "Be", "Be", "Be", "Be", "Be", "Be", "Be", "Be", "Be", "Be", "Be", "Be", "Te", "Cd", "Cd", "Te", "Te", "Te", "Cd", "Te", "Cd", "Te", "Cd", "Cd", "Te", "Cd", "Te", "Te", "Cd", "Te", "Te", "Te", "Cd", "Cd", "Cd", "Te", "Te", "Te", "Cd", "Cd", "Cd", "Te", "Te", "Te", "Cd", "Cd", "Cd", "Te", "Te", "Te", "Cd", "Cd", "Cd", "Te", "Te", "Te", "Cd", "Cd", "Cd", "Te", "Te", "Te", "Cd", "Cd", "Cd", "Te", "Te", "Te", "Cd", "Cd", "Cd", "Cd", "Cd", "Cd", "Te", "Te", "Te", "Te", "Cd", "Cd", "Te", "Te", "Te", "Be", "Be", "Be", "Be", "Be", "Be", "Be", "Be", "Be", "Be", "Be", "Be", "Be", "Be", "Be", "Be", "Be", "Be", "Be", "Be", "Be", "Be", "Be", "Be", "Be", "Be", "Be", "Be", "Be", "Be", "Be", "Be", "Be", "Be", "Be", "Be", "Be", "Be", "Be", "Be", "Be", "Be", "Be", "Be", "Be", "Be", "Be", "Be", "Be", "Be", "Be", "Be", "Be", "Be", "Be", "Be", "Be", "Be", "Be", "Be", "Be", "Be", "Be", "Be", "Be", "Be", "Be", "Be", "Be", "Be", "Be", "Be", "Be", "Be", "Be", "Be", "Be", "Be", "Be", "Be", "Be", "Be", "Be", "Be", "Be", "Be", "Be", "Be", "Be", "Be", "Be", "Be", "Be", "Be", "Be", "Be", "Be", "Be", "Be", "Be", "Be", "Be", "Be", "Be", "Be", "Be", "Be", "Be", "Be", "Be", "Be", "Be", "Be", "Be", "Be", "Be", "Be", "Be", "Be", "Be"], "cartesian_positions_angstrom": [[-4.764, 5.08, -17.9], [2.192, 5.068, -17.911], [0.355, 6.377, -17.884], [-2.897, 3.761, -17.856], [-6.628, 6.388, -17.851], [0.805, 1.129, -17.852], [-1.079, 2.455, -17.848], [-1.532, 7.713, -17.834], [-3.382, 9.015, -17.801], [-5.28, 10.327, -17.803], [-0.906, 4.616, -17.593], [4.195, 5.932, -17.589], [-6.496, 8.554, -17.527], [-3.249, 11.186, -17.517], [-2.781, 5.915, -17.52], [-1.386, 9.881, -17.504], [0.931, 3.295, -17.508], [2.336, 7.239, -17.497], [-4.64, 7.24, -17.475], [0.496, 8.555, -17.459], [-1.087, 6.28, -16.238], [0.729, 4.998, -16.206], [-4.35, 3.745, -16.176], [-0.627, 1.049, -16.173], [-6.183, 5.013, -16.161], [-8.091, 6.255, -16.15], [-2.988, 7.578, -16.113], [-4.864, 8.934, -16.056], [2.549, 3.67, -16.014], [2.736, 5.782, -15.94], [-2.533, 2.368, -15.913], [-0.561, 3.26, -15.881], [-4.715, 11.108, -15.87], [-4.228, 5.787, -15.871], [-0.962, 8.47, -15.848], [-2.358, 4.546, -15.852], [-6.054, 7.083, -15.799], [-2.876, 9.804, -15.793], [0.87, 7.11, -15.787], [1.243, 1.888, -15.772], [-6.379, 8.714, -14.033], [-0.435, 5.578, -13.964], [4.42, 6.274, -13.947], [-2.317, 8.356, -13.856], [1.95, 7.761, -13.62], [-4.617, 5.203, -11.913], [-2.713, 3.234, -11.508], [-4.557, 11.619, -11.474], [-2.142, 10.112, -11.435], [-0.165, 4.638, -11.423], [2.404, 3.478, -11.311], [-4.591, 6.454, -9.414], [-2.335, 8.232, -9.331], [-0.091, 6.521, -9.239], [2.208, 8.156, -9.233], [-6.879, 8.193, -9.223], [-0.005, 0.157, -9.164], [-4.656, 4.954, -7.001], [-4.622, 11.496, -6.961], [-0.034, 4.88, -6.942], [-2.305, 9.828, -6.959], [-6.941, 9.874, -6.913], [-2.382, 3.281, -6.929], [-2.32, 8.201, -4.639], [-6.959, 8.201, -4.639], [-2.32, 1.64, -4.639], [-4.639, 6.561, -4.639], [-9.278, 6.561, -4.639], [0.0, 6.561, -4.639], [-4.639, 4.92, -2.32], [-4.639, 11.481, -2.32], [0.0, 4.92, -2.32], [-2.32, 9.841, -2.32], [-6.959, 9.841, -2.32], [-2.32, 3.28, -2.32], [-2.32, 8.201, 0.0], [-6.959, 8.201, 0.0], [-2.32, 1.64, 0.0], [-4.639, 6.561, 0.0], [-9.278, 6.561, 0.0], [0.0, 6.561, 0.0], [-4.639, 4.92, 2.32], [-4.639, 11.481, 2.32], [0.0, 4.92, 2.32], [-2.32, 9.841, 2.32], [-6.959, 9.841, 2.32], [-2.32, 3.28, 2.32], [-2.32, 8.201, 4.639], [-6.959, 8.201, 4.639], [-2.32, 1.64, 4.639], [-4.639, 6.561, 4.639], [-9.278, 6.561, 4.639], [0.0, 6.561, 4.639], [-4.6, 4.868, 6.928], [-4.64, 11.491, 6.986], [-0.008, 4.942, 6.995], [-2.319, 9.853, 6.885], [-6.981, 9.883, 6.931], [-2.255, 3.233, 6.984], [-4.544, 6.906, 8.792], [-0.143, 6.701, 9.208], [0.04, 0.049, 9.227], [-2.335, 8.432, 9.258], [2.328, 8.167, 9.361], [-6.954, 8.258, 9.33], [0.019, 4.937, 11.562], [-1.922, 2.85, 11.842], [-7.268, 9.276, 11.916], [-4.33, 11.978, 12.076], [-0.639, 9.366, 12.218], [-3.888, 6.664, 12.222], [0.04, 0.537, 13.841], [-0.37, 5.714, 13.878], [-7.373, 5.766, 13.91], [-4.177, 8.375, 13.911], [1.47, 4.402, 13.909], [-3.584, 3.053, 13.926], [-2.24, 7.009, 13.942], [-5.53, 4.43, 13.95], [-6.006, 9.683, 14.014], [-1.756, 1.788, 14.06], [3.423, 5.288, 14.12], [-3.998, 10.504, 14.14], [-5.397, 6.57, 14.168], [-0.263, 7.878, 14.172], [-2.122, 9.211, 14.202], [-7.228, 7.949, 14.222], [-3.497, 5.267, 14.221], [1.607, 6.585, 14.277], [-1.668, 3.893, 14.293], [0.186, 2.597, 14.29], [-2.35, 10.871, 15.587], [-1.868, 5.614, 15.588], [0.002, 4.306, 15.598], [3.253, 6.926, 15.62], [-5.595, 8.249, 15.622], [-4.187, 12.179, 15.634], [1.384, 8.253, 15.632], [-3.734, 6.933, 15.658], [-0.496, 9.557, 15.668], [1.839, 2.983, 15.679], [-1.731, 7.808, 15.91], [-5.44, 10.434, 15.919], [-4.978, 5.176, 15.916], [-3.595, 9.089, 15.929], [0.127, 6.469, 15.93], [-6.84, 6.477, 15.937], [0.608, 1.214, 15.942], [-3.141, 3.842, 15.948], [1.994, 5.155, 15.947], [-1.268, 2.536, 16.002], [-0.088, 8.16, 17.356], [-1.478, 4.222, 17.334], [-1.946, 9.457, 17.356], [-3.34, 5.529, 17.354], [-3.8, 10.772, 17.344], [-5.183, 6.837, 17.363], [3.64, 5.522, 17.358], [-7.038, 8.141, 17.371], [1.775, 6.836, 17.33], [0.391, 2.901, 17.354], [-1.334, 6.383, 17.626], [-2.733, 2.441, 17.671], [-3.193, 7.69, 17.652], [-4.589, 3.757, 17.652], [-5.053, 9.002, 17.652], [-6.44, 5.066, 17.634], [2.378, 3.757, 17.661], [-8.296, 6.38, 17.653], [0.521, 5.063, 17.657], [-0.866, 1.123, 17.666], [-1.551, 8.04, 19.07], [-2.944, 4.112, 19.06], [-3.407, 9.356, 19.056], [-4.802, 5.419, 19.077], [-5.262, 10.668, 19.08], [-6.653, 6.729, 19.075], [2.164, 5.42, 19.07], [0.771, 1.481, 19.08], [0.304, 6.736, 19.062], [-1.082, 2.798, 19.067], [-2.801, 6.273, 19.363], [0.445, 8.898, 19.368], [-4.661, 7.586, 19.369], [-1.415, 10.213, 19.366], [-6.514, 8.898, 19.377], [-3.266, 11.523, 19.366], [0.91, 3.652, 19.369], [4.159, 6.274, 19.368], [-0.945, 4.966, 19.352], [2.304, 7.587, 19.369], [-3.015, 7.938, 20.776], [-4.409, 4.003, 20.782], [-4.872, 9.252, 20.783], [-6.266, 5.314, 20.799], [2.547, 4.003, 20.802], [-8.124, 6.624, 20.805], [0.692, 5.315, 20.793], [-0.699, 1.376, 20.797], [-1.162, 6.625, 20.789], [-2.551, 2.69, 20.778], [-4.27, 6.166, 21.086], [-1.021, 8.79, 21.084], [-6.126, 7.479, 21.09], [-2.882, 10.109, 21.076], [1.293, 2.232, 21.088], [-4.737, 11.419, 21.093], [-0.558, 3.546, 21.08], [2.688, 6.17, 21.096], [-2.41, 4.855, 21.074], [0.842, 7.478, 21.077], [-4.485, 7.835, 22.49], [-1.236, 10.464, 22.492], [-6.338, 9.15, 22.486], [-3.092, 11.775, 22.521], [1.081, 3.9, 22.502], [4.325, 6.521, 22.516], [-0.773, 5.207, 22.514], [2.473, 7.836, 22.524], [-2.624, 6.52, 22.496], [0.626, 9.141, 22.483], [-5.733, 6.062, 22.808], [-2.485, 8.682, 22.776], [-7.589, 7.37, 22.829], [-4.35, 10.004, 22.801], [-0.175, 2.124, 22.81], [3.069, 4.758, 22.83], [-2.025, 3.442, 22.778], [1.218, 6.067, 22.824], [-3.881, 4.752, 22.8], [-0.626, 7.364, 22.794]]}, "structure_relaxed_in_r2scan": {"lattice_angstrom": [[4.639, 6.561, 0.0], [-9.278, 6.561, 0.0], [-3.012, 3.991, 42.03]], "species": ["Be", "Be", "Be", "Be", "Be", "Be", "Be", "Be", "Be", "Be", "Be", "Be", "Be", "Be", "Be", "Be", "Be", "Be", "Be", "Be", "Be", "Be", "Be", "Be", "Be", "Be", "Be", "Be", "Be", "Be", "Be", "Be", "Be", "Be", "Be", "Be", "Be", "Be", "Be", "Be", "Te", "Cd", "Cd", "Te", "Te", "Te", "Cd", "Te", "Cd", "Te", "Cd", "Cd", "Te", "Cd", "Te", "Te", "Cd", "Te", "Te", "Te", "Cd", "Cd", "Cd", "Te", "Te", "Te", "Cd", "Cd", "Cd", "Te", "Te", "Te", "Cd", "Cd", "Cd", "Te", "Te", "Te", "Cd", "Cd", "Cd", "Te", "Te", "Te", "Cd", "Cd", "Cd", "Te", "Te", "Te", "Cd", "Cd", "Cd", "Te", "Te", "Te", "Cd", "Cd", "Cd", "Cd", "Cd", "Cd", "Te", "Te", "Te", "Te", "Cd", "Cd", "Te", "Te", "Te", "Be", "Be", "Be", "Be", "Be", "Be", "Be", "Be", "Be", "Be", "Be", "Be", "Be", "Be", "Be", "Be", "Be", "Be", "Be", "Be", "Be", "Be", "Be", "Be", "Be", "Be", "Be", "Be", "Be", "Be", "Be", "Be", "Be", "Be", "Be", "Be", "Be", "Be", "Be", "Be", "Be", "Be", "Be", "Be", "Be", "Be", "Be", "Be", "Be", "Be", "Be", "Be", "Be", "Be", "Be", "Be", "Be", "Be", "Be", "Be", "Be", "Be", "Be", "Be", "Be", "Be", "Be", "Be", "Be", "Be", "Be", "Be", "Be", "Be", "Be", "Be", "Be", "Be", "Be", "Be", "Be", "Be", "Be", "Be", "Be", "Be", "Be", "Be", "Be", "Be", "Be", "Be", "Be", "Be", "Be", "Be", "Be", "Be", "Be", "Be", "Be", "Be", "Be", "Be", "Be", "Be", "Be", "Be", "Be", "Be", "Be", "Be", "Be", "Be", "Be", "Be", "Be", "Be", "Be", "Be"], "cartesian_positions_angstrom": [[-4.762, 5.084, -17.893], [2.197, 5.072, -17.915], [0.358, 6.374, -17.88], [-2.906, 3.766, -17.86], [-6.626, 6.394, -17.848], [0.815, 1.126, -17.847], [-1.08, 2.454, -17.838], [-1.538, 7.717, -17.829], [-3.37, 9.002, -17.805], [-5.286, 10.318, -17.801], [-0.907, 4.608, -17.579], [4.193, 5.925, -17.582], [-6.494, 8.549, -17.503], [-3.25, 11.177, -17.505], [-2.786, 5.902, -17.5], [-1.377, 9.866, -17.481], [0.937, 3.281, -17.5], [2.329, 7.235, -17.484], [-4.645, 7.238, -17.45], [0.492, 8.544, -17.438], [-1.081, 6.276, -16.246], [0.755, 4.989, -16.214], [-4.349, 3.742, -16.169], [-0.623, 1.053, -16.184], [-6.175, 5.013, -16.158], [-8.088, 6.254, -16.144], [-2.992, 7.583, -16.125], [-4.852, 8.935, -16.092], [2.558, 3.673, -16.015], [2.732, 5.773, -15.956], [-2.536, 2.364, -15.924], [-0.556, 3.238, -15.868], [-4.735, 11.104, -15.872], [-4.226, 5.773, -15.866], [-0.942, 8.44, -15.835], [-2.368, 4.519, -15.865], [-6.041, 7.068, -15.808], [-2.872, 9.806, -15.809], [0.886, 7.083, -15.79], [1.246, 1.894, -15.778], [-6.393, 8.634, -13.978], [-0.368, 5.468, -14.023], [4.342, 6.293, -13.975], [-2.331, 8.398, -13.861], [1.911, 7.792, -13.545], [-4.599, 5.256, -11.904], [-2.7, 3.262, -11.54], [-4.565, 11.612, -11.491], [-2.119, 10.151, -11.481], [-0.151, 4.639, -11.413], [2.399, 3.443, -11.373], [-4.587, 6.475, -9.411], [-2.324, 8.26, -9.342], [-0.078, 6.544, -9.278], [2.222, 8.18, -9.215], [-6.887, 8.202, -9.212], [-0.011, 0.15, -9.199], [-4.649, 4.962, -6.982], [-4.619, 11.504, -6.955], [-0.029, 4.904, -6.942], [-2.302, 9.832, -6.984], [-6.947, 9.881, -6.938], [-2.369, 3.292, -6.944], [-2.32, 8.201, -4.639], [-6.959, 8.201, -4.639], [-2.32, 1.64, -4.639], [-4.639, 6.561, -4.639], [-9.278, 6.561, -4.639], [0.0, 6.561, -4.639], [-4.639, 4.92, -2.32], [-4.639, 11.481, -2.32], [0.0, 4.92, -2.32], [-2.32, 9.841, -2.32], [-6.959, 9.841, -2.32], [-2.32, 3.28, -2.32], [-2.32, 8.201, 0.0], [-6.959, 8.201, 0.0], [-2.32, 1.64, 0.0], [-4.639, 6.561, 0.0], [-9.278, 6.561, 0.0], [0.0, 6.561, 0.0], [-4.639, 4.92, 2.32], [-4.639, 11.481, 2.32], [0.0, 4.92, 2.32], [-2.32, 9.841, 2.32], [-6.959, 9.841, 2.32], [-2.32, 3.28, 2.32], [-2.32, 8.201, 4.639], [-6.959, 8.201, 4.639], [-2.32, 1.64, 4.639], [-4.639, 6.561, 4.639], [-9.278, 6.561, 4.639], [0.0, 6.561, 4.639], [-4.609, 4.873, 6.927], [-4.648, 11.518, 6.988], [-0.013, 4.946, 6.965], [-2.338, 9.864, 6.9], [-6.98, 9.884, 6.963], [-2.255, 3.224, 7.023], [-4.573, 6.913, 8.807], [-0.18, 6.698, 9.219], [0.048, 0.054, 9.294], [-2.363, 8.442, 9.258], [2.308, 8.152, 9.364], [-6.957, 8.298, 9.362], [-0.093, 4.967, 11.49], [-1.925, 2.842, 11.882], [-7.377, 9.363, 11.984], [-4.279, 11.959, 12.051], [-0.66, 9.399, 12.226], [-3.874, 6.657, 12.23], [0.03, 0.522, 13.847], [-0.383, 5.708, 13.856], [-7.369, 5.746, 13.922], [-4.19, 8.37, 13.936], [1.482, 4.401, 14.022], [-3.602, 3.042, 13.945], [-2.234, 7.008, 13.972], [-5.53, 4.427, 14.004], [-5.985, 9.671, 14.008], [-1.766, 1.757, 14.053], [3.411, 5.266, 14.15], [-4.005, 10.475, 14.202], [-5.397, 6.553, 14.197], [-0.274, 7.865, 14.19], [-2.136, 9.199, 14.249], [-7.235, 7.933, 14.228], [-3.509, 5.251, 14.259], [1.599, 6.549, 14.305], [-1.672, 3.873, 14.317], [0.174, 2.584, 14.3], [-2.356, 10.863, 15.591], [-1.875, 5.612, 15.581], [0.013, 4.305, 15.586], [3.26, 6.905, 15.611], [-5.599, 8.242, 15.621], [-4.2, 12.175, 15.617], [1.376, 8.246, 15.619], [-3.734, 6.923, 15.653], [-0.496, 9.548, 15.67], [1.83, 2.99, 15.68], [-1.734, 7.799, 15.923], [-5.459, 10.44, 15.931], [-4.974, 5.163, 15.933], [-3.589, 9.069, 15.946], [0.13, 6.45, 15.935], [-6.855, 6.465, 15.946], [0.609, 1.201, 15.94], [-3.154, 3.836, 15.949], [1.982, 5.15, 16.008], [-1.268, 2.516, 15.999], [-0.088, 8.149, 17.342], [-1.48, 4.219, 17.31], [-1.943, 9.444, 17.347], [-3.342, 5.52, 17.348], [-3.803, 10.773, 17.322], [-5.19, 6.832, 17.349], [3.633, 5.521, 17.354], [-7.043, 8.141, 17.351], [1.781, 6.844, 17.315], [0.389, 2.892, 17.348], [-1.347, 6.376, 17.613], [-2.735, 2.43, 17.658], [-3.195, 7.679, 17.647], [-4.59, 3.744, 17.652], [-5.065, 8.988, 17.647], [-6.442, 5.05, 17.63], [2.38, 3.742, 17.665], [-8.301, 6.378, 17.647], [0.524, 5.066, 17.647], [-0.873, 1.117, 17.658], [-1.55, 8.044, 19.065], [-2.944, 4.111, 19.048], [-3.401, 9.357, 19.037], [-4.796, 5.416, 19.071], [-5.261, 10.665, 19.073], [-6.649, 6.733, 19.06], [2.167, 5.421, 19.071], [0.768, 1.485, 19.077], [0.302, 6.738, 19.055], [-1.08, 2.797, 19.057], [-2.803, 6.27, 19.36], [0.448, 8.898, 19.36], [-4.656, 7.58, 19.368], [-1.41, 10.209, 19.362], [-6.516, 8.901, 19.363], [-3.27, 11.522, 19.364], [0.912, 3.65, 19.36], [4.161, 6.274, 19.357], [-0.94, 4.964, 19.34], [2.31, 7.587, 19.371], [-3.007, 7.937, 20.764], [-4.407, 4.003, 20.768], [-4.875, 9.258, 20.764], [-6.258, 5.313, 20.785], [2.547, 4.001, 20.786], [-8.122, 6.625, 20.79], [0.7, 5.315, 20.778], [-0.695, 1.377, 20.796], [-1.156, 6.626, 20.775], [-2.55, 2.696, 20.768], [-4.258, 6.169, 21.077], [-1.014, 8.789, 21.079], [-6.125, 7.484, 21.085], [-2.876, 10.108, 21.063], [1.3, 2.237, 21.074], [-4.737, 11.425, 21.08], [-0.553, 3.546, 21.066], [2.694, 6.167, 21.096], [-2.403, 4.853, 21.068], [0.851, 7.483, 21.072], [-4.47, 7.847, 22.472], [-1.226, 10.468, 22.478], [-6.334, 9.157, 22.473], [-3.08, 11.788, 22.507], [1.088, 3.913, 22.488], [4.334, 6.526, 22.515], [-0.76, 5.216, 22.5], [2.485, 7.847, 22.518], [-2.606, 6.528, 22.478], [0.64, 9.156, 22.473], [-5.72, 6.069, 22.803], [-2.476, 8.692, 22.771], [-7.58, 7.383, 22.821], [-4.34, 10.009, 22.798], [-0.161, 2.133, 22.813], [3.08, 4.757, 22.832], [-2.007, 3.449, 22.771], [1.231, 6.068, 22.826], [-3.871, 4.756, 22.8], [-0.615, 7.373, 22.786]]}}, {"contact_face": "(10-10)", "contact_strains_percent": [-2.3, -3.4], "area_angstrom2": 91.3, "formula": "Be169Cd39Te40", "electron_barrier_eV": 0.01, "hole_barrier_eV": 1.23, "interface_energy_J_per_m2": 1.8, "k_mesh": [4, 2, 1], "largest_force_eV_per_angstrom": 0.088, "relaxation_settled": true, "thickest_mixed_layer_angstrom": 0.0, "contact_atoms": 169, "contact_atoms_over_3.6_angstrom_from_the_semiconductors": 126, "structure_from_the_learned_potential": {"lattice_angstrom": [[0.0, 6.561, 0.0], [-13.917, 0.0, 0.0], [-4.256, -3.212, 44.714]], "species": ["Be", "Be", "Be", "Be", "Be", "Be", "Be", "Be", "Be", "Be", "Be", "Be", "Be", "Be", "Be", "Be", "Be", "Be", "Be", "Be", "Be", "Be", "Be", "Be", "Be", "Be", "Be", "Be", "Be", "Be", "Be", "Be", "Be", "Be", "Be", "Be", "Be", "Be", "Be", "Be", "Be", "Be", "Be", "Be", "Be", "Be", "Be", "Be", "Cd", "Cd", "Cd", "Te", "Te", "Te", "Te", "Te", "Te", "Te", "Cd", "Cd", "Cd", "Te", "Cd", "Cd", "Cd", "Te", "Te", "Te", "Te", "Te", "Cd", "Cd", "Cd", "Te", "Te", "Te", "Cd", "Cd", "Cd", "Te", "Te", "Te", "Cd", "Cd", "Cd", "Te", "Te", "Te", "Cd", "Cd", "Cd", "Te", "Te", "Te", "Cd", "Cd", "Cd", "Te", "Te", "Te", "Cd", "Cd", "Cd", "Te", "Te", "Te", "Cd", "Cd", "Cd", "Te", "Te", "Cd", "Cd", "Cd", "Te", "Cd", "Cd", "Cd", "Te", "Te", "Te", "Te", "Te", "Te", "Cd", "Cd", "Cd", "Be", "Be", "Be", "Be", "Be", "Be", "Be", "Be", "Be", "Be", "Be", "Be", "Be", "Be", "Be", "Be", "Be", "Be", "Be", "Be", "Be", "Be", "Be", "Be", "Be", "Be", "Be", "Be", "Be", "Be", "Be", "Be", "Be", "Be", "Be", "Be", "Be", "Be", "Be", "Be", "Be", "Be", "Be", "Be", "Be", "Be", "Be", "Be", "Be", "Be", "Be", "Be", "Be", "Be", "Be", "Be", "Be", "Be", "Be", "Be", "Be", "Be", "Be", "Be", "Be", "Be", "Be", "Be", "Be", "Be", "Be", "Be", "Be", "Be", "Be", "Be", "Be", "Be", "Be", "Be", "Be", "Be", "Be", "Be", "Be", "Be", "Be", "Be", "Be", "Be", "Be", "Be", "Be", "Be", "Be", "Be", "Be", "Be", "Be", "Be", "Be", "Be", "Be", "Be", "Be", "Be", "Be", "Be", "Be", "Be", "Be", "Be", "Be", "Be", "Be", "Be", "Be", "Be", "Be", "Be", "Be"], "cartesian_positions_angstrom": [[-11.668, 0.596, -18.797], [-11.668, 2.775, -18.786], [-1.231, 0.599, -18.769], [-1.233, 2.772, -18.765], [-8.191, 2.774, -18.757], [-8.192, 0.599, -18.758], [-4.711, 2.775, -18.729], [-4.71, 0.596, -18.724], [-11.669, 4.956, -18.752], [-1.224, 4.954, -18.704], [-8.195, 4.954, -18.698], [-4.712, 4.951, -18.681], [-13.398, 6.064, -18.1], [-9.941, 6.062, -18.096], [-13.409, 3.854, -18.073], [-9.93, 3.856, -18.061], [-13.406, 1.676, -18.061], [-2.964, 6.055, -18.034], [-9.936, 1.678, -18.055], [-6.457, 6.056, -18.029], [-2.967, 1.68, -18.013], [-6.455, 3.855, -18.002], [-2.967, 3.855, -18.002], [-6.456, 1.681, -18.002], [-11.673, 1.686, -16.87], [-1.212, 1.701, -16.831], [-8.215, 1.705, -16.818], [-11.669, 6.072, -16.827], [-11.671, 3.863, -16.817], [-4.708, 1.707, -16.785], [-1.205, 6.08, -16.792], [-8.219, 6.077, -16.774], [-4.71, 6.07, -16.737], [-1.211, 3.858, -16.734], [-8.21, 3.857, -16.723], [-4.712, 3.846, -16.677], [-13.356, 4.973, -16.206], [-9.98, 4.982, -16.182], [-6.47, 4.979, -16.098], [-2.955, 4.981, -16.099], [-9.975, 0.599, -16.06], [-13.378, 0.595, -16.058], [-2.946, 0.589, -16.039], [-6.47, 0.586, -16.034], [-13.387, 2.774, -16.052], [-9.962, 2.776, -16.035], [-2.94, 2.76, -15.933], [-6.48, 2.758, -15.925], [-1.027, 5.666, -14.309], [-8.447, 5.874, -14.264], [-4.661, 6.039, -14.201], [-13.166, 1.755, -13.868], [-10.298, 1.814, -13.839], [-2.595, 1.692, -13.716], [-6.684, 1.662, -13.7], [-0.11, 4.937, -11.692], [-9.169, 4.991, -11.653], [-4.647, 4.957, -11.591], [-11.572, 3.496, -11.528], [-6.927, 3.328, -11.331], [-2.383, 3.309, -11.314], [-11.618, 1.673, -9.371], [-13.927, 6.579, -9.358], [-4.656, 6.563, -9.238], [-9.29, 0.054, -9.305], [-6.959, 1.624, -9.15], [-2.335, 1.6, -9.144], [0.033, 4.957, -7.015], [-9.325, 4.948, -7.003], [-4.64, 4.91, -6.952], [-11.61, 3.251, -6.96], [-6.995, 3.346, -6.873], [-2.282, 3.34, -6.878], [-11.598, 1.64, -4.639], [-6.959, 1.64, -4.639], [-2.32, 1.64, -4.639], [-9.278, 0.0, -4.639], [-4.639, 0.0, -4.639], [0.0, 0.0, -4.639], [-9.278, 4.92, -2.32], [-4.639, 4.92, -2.32], [0.0, 4.92, -2.32], [-6.959, 3.28, -2.32], [-2.32, 3.28, -2.32], [-11.598, 3.28, -2.32], [-6.959, 1.64, 0.0], [-2.32, 1.64, 0.0], [-11.598, 1.64, 0.0], [-4.639, 0.0, 0.0], [0.0, 0.0, 0.0], [-9.278, 0.0, 0.0], [-4.639, 4.92, 2.32], [0.0, 4.92, 2.32], [-9.278, 4.92, 2.32], [-2.32, 3.28, 2.32], [-11.598, 3.28, 2.32], [-6.959, 3.28, 2.32], [-2.32, 1.64, 4.639], [-11.598, 1.64, 4.639], [-6.959, 1.64, 4.639], [0.0, 0.0, 4.639], [-9.278, 0.0, 4.639], [-4.639, 0.0, 4.639], [0.01, 4.92, 6.965], [-9.25, 4.933, 6.982], [-4.668, 4.953, 7.002], [-11.571, 3.312, 6.908], [-6.949, 3.259, 6.954], [-2.342, 3.341, 6.888], [-2.316, 1.612, 9.156], [-11.565, 1.626, 9.21], [-13.894, 0.032, 9.251], [-9.238, 6.559, 9.298], [-4.658, 0.038, 9.326], [-6.962, 1.689, 9.345], [-2.315, 3.327, 11.332], [-11.661, 3.371, 11.386], [-6.941, 3.442, 11.583], [-0.036, 4.964, 11.585], [-9.329, 4.96, 11.669], [-4.551, 4.97, 11.666], [-2.01, 1.682, 13.698], [-11.932, 1.692, 13.714], [-6.084, 1.702, 13.738], [-9.764, 6.481, 14.03], [-0.061, 6.083, 14.182], [-3.956, 6.127, 14.196], [-7.345, 0.116, 15.012], [-2.017, 2.825, 15.909], [-5.543, 2.828, 15.938], [-12.377, 2.828, 15.935], [-2.017, 0.651, 16.028], [-12.408, 0.655, 16.055], [-8.894, 5.099, 16.099], [-5.562, 5.081, 16.115], [-2.01, 5.042, 16.097], [-5.52, 0.64, 16.127], [-12.404, 5.046, 16.134], [-8.954, 2.836, 16.171], [-8.96, 0.649, 16.255], [-3.774, 3.923, 16.671], [-0.247, 3.913, 16.672], [-10.664, 3.948, 16.743], [-0.251, 6.132, 16.735], [-3.771, 6.128, 16.762], [-7.242, 3.92, 16.782], [-7.259, 1.736, 16.81], [-3.777, 1.779, 16.791], [-0.245, 1.771, 16.784], [-10.688, 6.123, 16.817], [-10.666, 1.769, 16.839], [-7.206, 6.13, 16.948], [-2.009, 1.748, 17.987], [-2.007, 3.919, 17.989], [-12.428, 1.75, 18.014], [-5.494, 3.936, 18.025], [-5.505, 1.747, 18.03], [-12.433, 3.922, 18.021], [-2.005, 6.124, 18.022], [-12.431, 6.124, 18.064], [-8.958, 3.955, 18.095], [-8.971, 6.123, 18.126], [-8.961, 1.75, 18.139], [-5.469, 6.115, 18.128], [-0.261, 5.015, 18.676], [-3.737, 5.011, 18.701], [-0.261, 0.663, 18.728], [-3.754, 2.839, 18.736], [-10.711, 5.024, 18.757], [-3.746, 0.667, 18.74], [-10.691, 2.847, 18.759], [-0.262, 2.837, 18.733], [-7.233, 2.845, 18.766], [-7.212, 5.011, 18.78], [-10.705, 0.663, 18.785], [-7.219, 0.661, 18.812], [-8.965, 5.027, 20.06], [-5.475, 5.024, 20.053], [-2.003, 5.026, 20.014], [-12.446, 5.026, 20.038], [-8.962, 2.844, 20.083], [-5.488, 2.842, 20.039], [-2.006, 2.844, 20.007], [-12.441, 2.843, 20.028], [-8.967, 0.659, 20.083], [-5.477, 0.66, 20.063], [-2.004, 0.654, 20.01], [-12.445, 0.656, 20.039], [-10.705, 3.935, 20.733], [-7.223, 3.934, 20.747], [-3.741, 3.928, 20.712], [-0.265, 3.929, 20.704], [-10.707, 1.749, 20.748], [-7.223, 1.75, 20.75], [-3.741, 1.75, 20.723], [-0.266, 1.749, 20.717], [-10.709, 6.122, 20.738], [-7.22, 6.122, 20.748], [-3.74, 6.124, 20.707], [-0.265, 6.125, 20.698], [-8.966, 3.936, 22.029], [-5.483, 3.935, 22.011], [-2.003, 3.934, 21.987], [-12.444, 3.934, 22.003], [-8.965, 1.75, 22.037], [-5.484, 1.75, 22.023], [-2.004, 1.75, 22.002], [-12.445, 1.75, 22.02], [-8.966, 6.123, 22.031], [-5.481, 6.123, 22.016], [-2.002, 6.125, 21.989], [-12.446, 6.124, 22.007], [-10.705, 2.842, 22.724], [-7.226, 2.843, 22.725], [-3.744, 2.843, 22.698], [-0.264, 2.843, 22.697], [-10.706, 0.654, 22.724], [-7.225, 0.654, 22.725], [-3.744, 0.654, 22.698], [-0.264, 0.654, 22.698], [-10.706, 5.029, 22.713], [-7.225, 5.028, 22.713], [-3.743, 5.028, 22.685], [-0.265, 5.028, 22.683], [-8.966, 2.844, 24.017], [-5.487, 2.846, 23.997], [-2.005, 2.846, 23.977], [-12.443, 2.847, 23.999], [-8.967, 0.653, 24.012], [-5.487, 0.652, 23.994], [-2.005, 0.654, 23.973], [-12.443, 0.652, 23.995], [-8.967, 5.03, 24.005], [-5.487, 5.031, 23.982], [-2.005, 5.03, 23.962], [-12.444, 5.031, 23.984], [-10.705, 1.747, 24.701], [-7.226, 1.746, 24.701], [-3.747, 1.746, 24.65], [-0.263, 1.746, 24.656], [-10.706, 6.124, 24.695], [-7.228, 6.124, 24.689], [-3.747, 6.124, 24.659], [-0.266, 6.124, 24.661], [-10.705, 3.934, 24.697], [-7.228, 3.934, 24.691], [-3.747, 3.935, 24.658], [-0.265, 3.935, 24.66]]}, "structure_relaxed_in_r2scan": {"lattice_angstrom": [[0.0, 6.561, 0.0], [-13.917, 0.0, 0.0], [-4.27, -3.227, 44.717]], "species": ["Be", "Be", "Be", "Be", "Be", "Be", "Be", "Be", "Be", "Be", "Be", "Be", "Be", "Be", "Be", "Be", "Be", "Be", "Be", "Be", "Be", "Be", "Be", "Be", "Be", "Be", "Be", "Be", "Be", "Be", "Be", "Be", "Be", "Be", "Be", "Be", "Be", "Be", "Be", "Be", "Be", "Be", "Be", "Be", "Be", "Be", "Be", "Be", "Cd", "Cd", "Cd", "Te", "Te", "Te", "Te", "Te", "Te", "Te", "Cd", "Cd", "Cd", "Te", "Cd", "Cd", "Cd", "Te", "Te", "Te", "Te", "Te", "Cd", "Cd", "Cd", "Te", "Te", "Te", "Cd", "Cd", "Cd", "Te", "Te", "Te", "Cd", "Cd", "Cd", "Te", "Te", "Te", "Cd", "Cd", "Cd", "Te", "Te", "Te", "Cd", "Cd", "Cd", "Te", "Te", "Te", "Cd", "Cd", "Cd", "Te", "Te", "Te", "Cd", "Cd", "Cd", "Te", "Te", "Cd", "Cd", "Cd", "Te", "Cd", "Cd", "Cd", "Te", "Te", "Te", "Te", "Te", "Te", "Cd", "Cd", "Cd", "Be", "Be", "Be", "Be", "Be", "Be", "Be", "Be", "Be", "Be", "Be", "Be", "Be", "Be", "Be", "Be", "Be", "Be", "Be", "Be", "Be", "Be", "Be", "Be", "Be", "Be", "Be", "Be", "Be", "Be", "Be", "Be", "Be", "Be", "Be", "Be", "Be", "Be", "Be", "Be", "Be", "Be", "Be", "Be", "Be", "Be", "Be", "Be", "Be", "Be", "Be", "Be", "Be", "Be", "Be", "Be", "Be", "Be", "Be", "Be", "Be", "Be", "Be", "Be", "Be", "Be", "Be", "Be", "Be", "Be", "Be", "Be", "Be", "Be", "Be", "Be", "Be", "Be", "Be", "Be", "Be", "Be", "Be", "Be", "Be", "Be", "Be", "Be", "Be", "Be", "Be", "Be", "Be", "Be", "Be", "Be", "Be", "Be", "Be", "Be", "Be", "Be", "Be", "Be", "Be", "Be", "Be", "Be", "Be", "Be", "Be", "Be", "Be", "Be", "Be", "Be", "Be", "Be", "Be", "Be", "Be"], "cartesian_positions_angstrom": [[-11.657, 0.606, -18.784], [-11.654, 2.784, -18.776], [-1.213, 0.606, -18.756], [-1.214, 2.783, -18.753], [-8.178, 2.785, -18.728], [-8.179, 0.61, -18.727], [-4.695, 2.786, -18.703], [-4.695, 0.605, -18.713], [-11.656, 4.968, -18.712], [-1.2, 4.968, -18.692], [-8.193, 4.967, -18.667], [-4.699, 4.964, -18.657], [-13.385, 6.082, -18.07], [-9.932, 6.084, -18.053], [-13.388, 3.86, -18.066], [-9.921, 3.858, -18.026], [-13.393, 1.695, -18.061], [-2.946, 6.067, -18.008], [-9.92, 1.695, -18.033], [-6.444, 6.063, -17.993], [-2.95, 1.694, -17.999], [-6.446, 3.872, -17.961], [-2.944, 3.866, -17.981], [-6.437, 1.697, -17.96], [-11.667, 1.697, -16.881], [-1.194, 1.7, -16.827], [-8.198, 1.71, -16.786], [-11.664, 6.091, -16.803], [-11.667, 3.855, -16.805], [-4.679, 1.701, -16.746], [-1.176, 6.104, -16.774], [-8.218, 6.1, -16.75], [-4.699, 6.111, -16.747], [-1.174, 3.852, -16.75], [-8.209, 3.848, -16.7], [-4.697, 3.837, -16.695], [-13.342, 4.973, -16.16], [-9.987, 4.981, -16.139], [-6.474, 4.979, -16.083], [-2.934, 4.977, -16.132], [-9.975, 0.62, -16.044], [-13.366, 0.619, -16.066], [-2.932, 0.6, -16.007], [-6.442, 0.6, -15.984], [-13.366, 2.769, -16.044], [-9.961, 2.775, -16.017], [-2.914, 2.779, -15.933], [-6.452, 2.778, -15.879], [-1.476, 5.383, -14.234], [-8.116, 5.923, -14.224], [-4.659, 5.123, -14.339], [-13.267, 1.698, -13.807], [-10.243, 1.759, -13.816], [-2.454, 1.728, -13.679], [-6.279, 1.625, -13.624], [-0.174, 4.98, -11.704], [-9.262, 5.017, -11.732], [-4.754, 4.911, -11.527], [-11.669, 3.46, -11.692], [-7.103, 3.261, -11.463], [-2.452, 3.33, -11.29], [-11.629, 1.717, -9.401], [-13.932, 6.62, -9.368], [-4.704, 6.624, -9.262], [-9.32, 0.039, -9.363], [-7.022, 1.651, -9.168], [-2.354, 1.608, -9.112], [0.021, 4.966, -7.014], [-9.339, 4.962, -7.006], [-4.665, 4.934, -6.959], [-11.619, 3.254, -6.985], [-7.013, 3.348, -6.902], [-2.309, 3.361, -6.888], [-11.598, 1.64, -4.639], [-6.959, 1.64, -4.639], [-2.32, 1.64, -4.639], [-9.278, 0.0, -4.639], [-4.639, 0.0, -4.639], [0.0, 0.0, -4.639], [-9.278, 4.92, -2.32], [-4.639, 4.92, -2.32], [0.0, 4.92, -2.32], [-6.959, 3.28, -2.32], [-2.32, 3.28, -2.32], [-11.598, 3.28, -2.32], [-6.959, 1.64, 0.0], [-2.32, 1.64, 0.0], [-11.598, 1.64, 0.0], [-4.639, 0.0, 0.0], [0.0, 0.0, 0.0], [-9.278, 0.0, 0.0], [-4.639, 4.92, 2.32], [0.0, 4.92, 2.32], [-9.278, 4.92, 2.32], [-2.32, 3.28, 2.32], [-11.598, 3.28, 2.32], [-6.959, 3.28, 2.32], [-2.32, 1.64, 4.639], [-11.598, 1.64, 4.639], [-6.959, 1.64, 4.639], [0.0, 0.0, 4.639], [-9.278, 0.0, 4.639], [-4.639, 0.0, 4.639], [0.022, 4.953, 6.983], [-9.253, 4.939, 6.975], [-4.663, 4.966, 7.004], [-11.582, 3.312, 6.93], [-6.946, 3.27, 6.967], [-2.328, 3.363, 6.895], [-2.304, 1.635, 9.135], [-11.535, 1.668, 9.244], [-13.871, 0.088, 9.296], [-9.232, 6.562, 9.31], [-4.642, 0.074, 9.345], [-6.961, 1.71, 9.347], [-2.334, 3.312, 11.363], [-11.633, 3.4, 11.476], [-6.963, 3.435, 11.651], [-0.039, 4.958, 11.578], [-9.307, 5.002, 11.7], [-4.556, 4.992, 11.671], [-1.992, 1.655, 13.637], [-12.092, 1.608, 13.657], [-5.843, 1.722, 13.631], [-9.673, 6.783, 13.94], [-0.341, 5.652, 14.291], [-3.647, 5.64, 14.287], [-7.415, 0.684, 14.991], [-2.016, 2.823, 15.865], [-5.559, 2.815, 15.914], [-12.379, 2.805, 15.916], [-2.023, 0.638, 15.982], [-12.411, 0.643, 16.027], [-8.945, 5.06, 16.132], [-5.568, 5.051, 16.115], [-2.011, 5.02, 16.106], [-5.499, 0.638, 16.078], [-12.386, 5.029, 16.127], [-8.944, 2.79, 16.165], [-8.997, 0.655, 16.251], [-3.785, 3.898, 16.654], [-0.233, 3.89, 16.652], [-10.665, 3.911, 16.75], [-0.242, 6.145, 16.752], [-3.783, 6.138, 16.76], [-7.256, 3.916, 16.798], [-7.256, 1.737, 16.88], [-3.777, 1.76, 16.768], [-0.249, 1.754, 16.762], [-10.703, 6.119, 16.819], [-10.68, 1.75, 16.854], [-7.227, 6.14, 16.846], [-2.009, 1.742, 17.953], [-2.007, 3.914, 17.944], [-12.437, 1.742, 17.999], [-5.494, 3.922, 18.011], [-5.492, 1.749, 18.028], [-12.434, 3.909, 18.001], [-2.007, 6.11, 17.994], [-12.432, 6.118, 18.054], [-8.967, 3.923, 18.098], [-8.976, 6.117, 18.104], [-8.981, 1.745, 18.164], [-5.494, 6.117, 18.088], [-0.253, 5.009, 18.65], [-3.755, 5.01, 18.661], [-0.264, 0.656, 18.715], [-3.752, 2.832, 18.71], [-10.711, 5.016, 18.73], [-3.747, 0.66, 18.725], [-10.704, 2.835, 18.761], [-0.264, 2.828, 18.706], [-7.232, 2.842, 18.76], [-7.225, 5.015, 18.742], [-10.716, 0.648, 18.79], [-7.223, 0.653, 18.798], [-8.967, 5.025, 20.064], [-5.486, 5.027, 20.036], [-2.004, 5.022, 19.982], [-12.448, 5.025, 20.035], [-8.967, 2.837, 20.095], [-5.492, 2.832, 20.037], [-2.006, 2.832, 19.999], [-12.443, 2.833, 20.033], [-8.97, 0.645, 20.1], [-5.485, 0.647, 20.069], [-2.005, 0.651, 20.014], [-12.447, 0.647, 20.06], [-10.71, 3.93, 20.732], [-7.224, 3.933, 20.742], [-3.747, 3.93, 20.689], [-0.265, 3.927, 20.691], [-10.712, 1.743, 20.753], [-7.225, 1.741, 20.752], [-3.742, 1.743, 20.708], [-0.269, 1.743, 20.704], [-10.712, 6.113, 20.753], [-7.226, 6.114, 20.75], [-3.742, 6.115, 20.706], [-0.267, 6.115, 20.702], [-8.969, 3.929, 22.033], [-5.487, 3.932, 22.008], [-2.005, 3.933, 21.97], [-12.444, 3.931, 22.003], [-8.967, 1.745, 22.045], [-5.486, 1.745, 22.01], [-2.003, 1.744, 21.986], [-12.448, 1.743, 22.013], [-8.967, 6.12, 22.038], [-5.486, 6.116, 22.011], [-2.004, 6.117, 21.982], [-12.447, 6.117, 22.015], [-10.713, 2.837, 22.742], [-7.223, 2.839, 22.733], [-3.743, 2.838, 22.696], [-0.267, 2.838, 22.704], [-10.711, 0.651, 22.744], [-7.225, 0.651, 22.738], [-3.742, 0.65, 22.702], [-0.269, 0.649, 22.708], [-10.707, 5.023, 22.734], [-7.228, 5.022, 22.727], [-3.742, 5.025, 22.691], [-0.267, 5.025, 22.698], [-8.966, 2.838, 24.028], [-5.484, 2.837, 24.002], [-2.005, 2.838, 23.98], [-12.448, 2.838, 24.012], [-8.967, 0.651, 24.038], [-5.483, 0.652, 24.008], [-2.004, 0.651, 23.993], [-12.449, 0.651, 24.017], [-8.967, 5.026, 24.029], [-5.487, 5.026, 23.99], [-2.004, 5.026, 23.971], [-12.444, 5.026, 24.004], [-10.714, 1.746, 24.732], [-7.224, 1.746, 24.727], [-3.743, 1.746, 24.666], [-0.267, 1.746, 24.679], [-10.706, 6.114, 24.711], [-7.226, 6.113, 24.693], [-3.744, 6.117, 24.645], [-0.267, 6.116, 24.662], [-10.709, 3.934, 24.703], [-7.223, 3.934, 24.683], [-3.746, 3.933, 24.636], [-0.266, 3.932, 24.654]]}}], "notes_on_the_results": {"notes": ["at electron barriers under 0.12 eV the Fermi level is inside r²SCAN's own conduction band, whose electrons may hold the barrier up", "the search could add or remove atoms at the chemical potentials given, as if from a reservoir, and the interface energy includes what that gained; had the two crystals been their only source, with pure elements left over, the same cells would give 1.83 J/m², or less if those elements reacted in turn", "the calculated gap is 0.2 to 0.4 eV narrower than the measured one"]}, "run_times": ["structure search with the learned potential PET-MAD, 5 runs (156 to 264 atoms): 841 to 1,439 s each on 16 vCPUs (AMD EPYC, Intel Xeon).", "r²SCAN relaxation in our DFT code, 3 runs (226 to 248 atoms): 157 to 532 s each on 16 vCPUs (AMD EPYC).", "r²SCAN single point in our DFT code (226 atoms): 954 s on 16 vCPUs (AMD EPYC).", "r²SCAN single point in our DFT code (231 atoms): 305 s on 16 vCPUs (AMD EPYC).", "r²SCAN single point in our DFT code (248 atoms): 109 s on 60 vCPUs (AMD EPYC)."]}